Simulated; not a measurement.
{"series": "2 F, at the vacancy that O135 leaves in a stack of amorphous Al₂O₃ on amorphous InGa₃Zn₂O₈, and in stacks made from the same glass, by the channel's share of In among In and Ga", "what_changes": "the channel's share of In among In and Ga, and with it the glass's own bonds and built-in field, as it rearranged when its cations were replaced. So a change between members is partly an accident of this small cell, and needn't have the sign of the mean over a film", "about": "These values are gathered from the members' own records, and the series may have further members that aren't given here. A pair of members is compared in the methods that have both. The methods disagree on it if two put it in opposite orders, each by more than any stated margin, and it's otherwise too close to tell if one is within that margin. Signs are counted likewise. A percentage is null where the mean size is within the margin. Agreement between methods doesn't show that they're right.", "quantities": [{"quantity": "the binding energy against the free atoms or radicals, in eV, with the Fermi level at mid-gap in the material that each member names", "methods_and_checks": [{"for": ["50%: a vacancy of O, with amorphous InGaZnO₄"], "about": "Plane-wave PAW DFT, with waves that fade out about a cutoff of 510 eV and end at 561, the one k-point (¼, ¼, ¼) and 0.01 eV of Gaussian smearing. The meta-GGA r²SCAN and the screened hybrid HSE06 each relaxed all the atoms, at a fixed lattice. The learned potential PET-MAD proposed the forms. Each defect is in its lowest held charge, and a group such as OH is whole unless a note says otherwise. A layer's band edges are calculated apart, in the same functional on a k-mesh, and lined up by the potential at its inner atoms. They are the bulk material's, and lack a thin layer's confinement, though a monolayer's are those of the lone sheet. A crystal's have r²SCAN's shift from spin–orbit coupling, which nothing else has, and a glass's lie in the tails of its bands. Against 10 measured activation energies of H₂'s reaction with dangling bonds and of the H's loss, with zero-point terms, HSE06 was 0.35 eV off on average (16% of their size). That missed our marks, but beat predicting no change between like cases. The others' mean misses were: HISS 0.36 eV (17%), r²SCAN 0.39 eV (18%). At the Si and Ge of a channel, its barriers counted from H₂ in the gas were on average 0.33 eV too low (21%), and its energies to free an H atom 0.48 eV too high (18%). Some of the measured barriers count from H₂ dissolved in the oxide, which could move that first error by 0.1 eV (6%) either way. Those are all in Si, SiGe, SiC or SiO₂, and no other material's, passivant's or step's energy was checked. r²SCAN's anharmonic X–H stretches were on average 2.6% from 12 measured ones, some of them on free surfaces. That failed our check, as it did no better between like cases than predicting no change. Against 10 measured levels of dangling bonds at Si and SiC under SiO₂, HSE06 was 0.58 eV off on average (28% of the gap). That failed our check, as it did no better between like cases than predicting no change. On Si its +1/0 levels were on average 0.31 eV too low (28%), and its 0/−1 levels 0.13 eV too high (12%). On SiC those of a C adatom over a second-layer C, which may not be the measured centre, were 2.01 eV too high (62%). Against 46 measured levels of main-group defects in bulk crystals, placed in the middle of such stacks' channels, HSE06 gave a value for 43, and was 0.13 eV off on average (7% of the gap). That missed our marks, but beat predicting no change between like cases. Against 24 measured levels of transition metals placed likewise, HSE06 was 0.18 eV off on average (13% of the gap). That passed our check. Against 9 measured levels in insulators, which are less surely assigned, HSE06 gave a value for 7, and was 0.54 eV off on average (8% of the insulator's calculated gap), mostly too low. That missed our marks, but beat predicting no change between like cases. Against 36 measured valence offsets at insulators, HSE06 was 0.73 eV off on average (36% of their size), mostly too low. That missed our marks, but beat predicting no change between like cases. HSE06's isotropic hyperfine couplings were a median of 22% from 9 measured ones. That missed our marks, but beat predicting no change between like cases. For amorphous Al₂O₃ on amorphous InGaZnO₄, the HSE06 barrier for holes from amorphous InGaZnO₄ into amorphous Al₂O₃, as a mean over its interfaces, is 1.21 eV (127%) under one laboratory's measurement, and has the opposite sign, so which side's band edge is the higher is probably wrong here."}, {"for": ["75%: a vacancy of O, with amorphous In₃GaZn₂O₈"], "about": "Plane-wave PAW DFT, with waves that fade out about a cutoff of 510 eV and end at 561, the one k-point (¼, ¼, ¼) and 0.01 eV of Gaussian smearing. The meta-GGA r²SCAN and the screened hybrid HSE06 each relaxed all the atoms, at a fixed lattice. The learned potential PET-MAD proposed the forms. Each defect is in its lowest held charge, and a group such as OH is whole unless a note says otherwise. A layer's band edges are calculated apart, in the same functional on a k-mesh, and lined up by the potential at its inner atoms. They are the bulk material's, and lack a thin layer's confinement, though a monolayer's are those of the lone sheet. A crystal's have r²SCAN's shift from spin–orbit coupling, which nothing else has, and a glass's lie in the tails of its bands. Against 10 measured activation energies of H₂'s reaction with dangling bonds and of the H's loss, with zero-point terms, HSE06 was 0.35 eV off on average (16% of their size). That missed our marks, but beat predicting no change between like cases. The others' mean misses were: HISS 0.36 eV (17%), r²SCAN 0.39 eV (18%). At the Si and Ge of a channel, its barriers counted from H₂ in the gas were on average 0.33 eV too low (21%), and its energies to free an H atom 0.48 eV too high (18%). Some of the measured barriers count from H₂ dissolved in the oxide, which could move that first error by 0.1 eV (6%) either way. Those are all in Si, SiGe, SiC or SiO₂, and no other material's, passivant's or step's energy was checked. r²SCAN's anharmonic X–H stretches were on average 2.6% from 12 measured ones, some of them on free surfaces. That failed our check, as it did no better between like cases than predicting no change. Against 10 measured levels of dangling bonds at Si and SiC under SiO₂, HSE06 was 0.58 eV off on average (28% of the gap). That failed our check, as it did no better between like cases than predicting no change. On Si its +1/0 levels were on average 0.31 eV too low (28%), and its 0/−1 levels 0.13 eV too high (12%). On SiC those of a C adatom over a second-layer C, which may not be the measured centre, were 2.01 eV too high (62%). Against 46 measured levels of main-group defects in bulk crystals, placed in the middle of such stacks' channels, HSE06 gave a value for 43, and was 0.13 eV off on average (7% of the gap). That missed our marks, but beat predicting no change between like cases. Against 24 measured levels of transition metals placed likewise, HSE06 was 0.18 eV off on average (13% of the gap). That passed our check. Against 9 measured levels in insulators, which are less surely assigned, HSE06 gave a value for 7, and was 0.54 eV off on average (8% of the insulator's calculated gap), mostly too low. That missed our marks, but beat predicting no change between like cases. Against 36 measured valence offsets at insulators, HSE06 was 0.73 eV off on average (36% of their size), mostly too low. That missed our marks, but beat predicting no change between like cases. HSE06's isotropic hyperfine couplings were a median of 22% from 9 measured ones. That missed our marks, but beat predicting no change between like cases."}], "members": [{"member": "50%: a vacancy of O, with amorphous InGaZnO₄", "note": "At mid-gap HSE06 has the charge +2 when bare, and 0 with the passivant. With the passivant: In HSE06's charge +2 the stack's own anions have bonded to each other (O93–O128), which takes two holes. A level that makes such a bond may be the stack's own, and the search reaches it beside only some defects.", "HSE06": 7.42, "HISS": 7.64, "r²SCAN": 8.75}, {"member": "75%: a vacancy of O, with amorphous In₃GaZn₂O₈", "note": "At mid-gap HSE06 has the charge +2 when bare, and 0 with the passivant. Bare: In charge +2 the atoms ended in different forms in HSE06 and r²SCAN, so part of their difference is one of structure. With the passivant: In charge 0 the atoms ended in different forms in HSE06 and r²SCAN, so part of their difference is one of structure.", "HSE06": 7.34, "HISS": 7.41, "r²SCAN": 8.94}], "agreement": {"margin": 0.05, "all methods": {"on_each_member's_sign": {"agree": 2, "disagree": 0}, "on_each_pair's_order": {"agree": 0, "disagree": 1}}, "HISS against HSE06": {"on_each_member's_sign": {"agree": 2, "disagree": 0}, "on_each_pair's_order": {"agree": 1, "disagree": 0}, "mean_difference": 0.145, "mean_absolute_difference_as_percent_of_the_mean_size": 2.0, "mean_absolute_difference_in_changes_between_members_as_percent_of_their_mean_size": 187.5}, "r²SCAN against HSE06": {"on_each_member's_sign": {"agree": 2, "disagree": 0}, "on_each_pair's_order": {"agree": 0, "disagree": 1}, "mean_difference": 1.46, "mean_absolute_difference_as_percent_of_the_mean_size": 19.9, "mean_absolute_difference_in_changes_between_members_as_percent_of_their_mean_size": 337.5}}}, {"quantity": "the energy that passivation takes up, in eV, with atoms exchanged with their elements and the Fermi level at mid-gap in the material that each member names", "methods_and_checks": [{"for": ["50%: a vacancy of O, with amorphous InGaZnO₄"], "about": "Plane-wave PAW DFT, with waves that fade out about a cutoff of 510 eV and end at 561, the one k-point (¼, ¼, ¼) and 0.01 eV of Gaussian smearing. The meta-GGA r²SCAN and the screened hybrid HSE06 each relaxed all the atoms, at a fixed lattice. The learned potential PET-MAD proposed the forms. Each defect is in its lowest held charge, and a group such as OH is whole unless a note says otherwise. A layer's band edges are calculated apart, in the same functional on a k-mesh, and lined up by the potential at its inner atoms. They are the bulk material's, and lack a thin layer's confinement, though a monolayer's are those of the lone sheet. A crystal's have r²SCAN's shift from spin–orbit coupling, which nothing else has, and a glass's lie in the tails of its bands. Against 10 measured activation energies of H₂'s reaction with dangling bonds and of the H's loss, with zero-point terms, HSE06 was 0.35 eV off on average (16% of their size). That missed our marks, but beat predicting no change between like cases. The others' mean misses were: HISS 0.36 eV (17%), r²SCAN 0.39 eV (18%). At the Si and Ge of a channel, its barriers counted from H₂ in the gas were on average 0.33 eV too low (21%), and its energies to free an H atom 0.48 eV too high (18%). Some of the measured barriers count from H₂ dissolved in the oxide, which could move that first error by 0.1 eV (6%) either way. Those are all in Si, SiGe, SiC or SiO₂, and no other material's, passivant's or step's energy was checked. r²SCAN's anharmonic X–H stretches were on average 2.6% from 12 measured ones, some of them on free surfaces. That failed our check, as it did no better between like cases than predicting no change. Against 10 measured levels of dangling bonds at Si and SiC under SiO₂, HSE06 was 0.58 eV off on average (28% of the gap). That failed our check, as it did no better between like cases than predicting no change. On Si its +1/0 levels were on average 0.31 eV too low (28%), and its 0/−1 levels 0.13 eV too high (12%). On SiC those of a C adatom over a second-layer C, which may not be the measured centre, were 2.01 eV too high (62%). Against 46 measured levels of main-group defects in bulk crystals, placed in the middle of such stacks' channels, HSE06 gave a value for 43, and was 0.13 eV off on average (7% of the gap). That missed our marks, but beat predicting no change between like cases. Against 24 measured levels of transition metals placed likewise, HSE06 was 0.18 eV off on average (13% of the gap). That passed our check. Against 9 measured levels in insulators, which are less surely assigned, HSE06 gave a value for 7, and was 0.54 eV off on average (8% of the insulator's calculated gap), mostly too low. That missed our marks, but beat predicting no change between like cases. Against 36 measured valence offsets at insulators, HSE06 was 0.73 eV off on average (36% of their size), mostly too low. That missed our marks, but beat predicting no change between like cases. HSE06's isotropic hyperfine couplings were a median of 22% from 9 measured ones. That missed our marks, but beat predicting no change between like cases. For amorphous Al₂O₃ on amorphous InGaZnO₄, the HSE06 barrier for holes from amorphous InGaZnO₄ into amorphous Al₂O₃, as a mean over its interfaces, is 1.21 eV (127%) under one laboratory's measurement, and has the opposite sign, so which side's band edge is the higher is probably wrong here."}, {"for": ["75%: a vacancy of O, with amorphous In₃GaZn₂O₈"], "about": "Plane-wave PAW DFT, with waves that fade out about a cutoff of 510 eV and end at 561, the one k-point (¼, ¼, ¼) and 0.01 eV of Gaussian smearing. The meta-GGA r²SCAN and the screened hybrid HSE06 each relaxed all the atoms, at a fixed lattice. The learned potential PET-MAD proposed the forms. Each defect is in its lowest held charge, and a group such as OH is whole unless a note says otherwise. A layer's band edges are calculated apart, in the same functional on a k-mesh, and lined up by the potential at its inner atoms. They are the bulk material's, and lack a thin layer's confinement, though a monolayer's are those of the lone sheet. A crystal's have r²SCAN's shift from spin–orbit coupling, which nothing else has, and a glass's lie in the tails of its bands. Against 10 measured activation energies of H₂'s reaction with dangling bonds and of the H's loss, with zero-point terms, HSE06 was 0.35 eV off on average (16% of their size). That missed our marks, but beat predicting no change between like cases. The others' mean misses were: HISS 0.36 eV (17%), r²SCAN 0.39 eV (18%). At the Si and Ge of a channel, its barriers counted from H₂ in the gas were on average 0.33 eV too low (21%), and its energies to free an H atom 0.48 eV too high (18%). Some of the measured barriers count from H₂ dissolved in the oxide, which could move that first error by 0.1 eV (6%) either way. Those are all in Si, SiGe, SiC or SiO₂, and no other material's, passivant's or step's energy was checked. r²SCAN's anharmonic X–H stretches were on average 2.6% from 12 measured ones, some of them on free surfaces. That failed our check, as it did no better between like cases than predicting no change. Against 10 measured levels of dangling bonds at Si and SiC under SiO₂, HSE06 was 0.58 eV off on average (28% of the gap). That failed our check, as it did no better between like cases than predicting no change. On Si its +1/0 levels were on average 0.31 eV too low (28%), and its 0/−1 levels 0.13 eV too high (12%). On SiC those of a C adatom over a second-layer C, which may not be the measured centre, were 2.01 eV too high (62%). Against 46 measured levels of main-group defects in bulk crystals, placed in the middle of such stacks' channels, HSE06 gave a value for 43, and was 0.13 eV off on average (7% of the gap). That missed our marks, but beat predicting no change between like cases. Against 24 measured levels of transition metals placed likewise, HSE06 was 0.18 eV off on average (13% of the gap). That passed our check. Against 9 measured levels in insulators, which are less surely assigned, HSE06 gave a value for 7, and was 0.54 eV off on average (8% of the insulator's calculated gap), mostly too low. That missed our marks, but beat predicting no change between like cases. Against 36 measured valence offsets at insulators, HSE06 was 0.73 eV off on average (36% of their size), mostly too low. That missed our marks, but beat predicting no change between like cases. HSE06's isotropic hyperfine couplings were a median of 22% from 9 measured ones. That missed our marks, but beat predicting no change between like cases."}], "members": [{"member": "50%: a vacancy of O, with amorphous InGaZnO₄", "note": "At mid-gap HSE06 has the charge +2 when bare, and 0 with the passivant. With the passivant: In HSE06's charge +2 the stack's own anions have bonded to each other (O93–O128), which takes two holes. A level that makes such a bond may be the stack's own, and the search reaches it beside only some defects.", "HSE06": -5.86, "HISS": -6.34, "r²SCAN": -7.04}, {"member": "75%: a vacancy of O, with amorphous In₃GaZn₂O₈", "note": "At mid-gap HSE06 has the charge +2 when bare, and 0 with the passivant. Bare: In charge +2 the atoms ended in different forms in HSE06 and r²SCAN, so part of their difference is one of structure. With the passivant: In charge 0 the atoms ended in different forms in HSE06 and r²SCAN, so part of their difference is one of structure.", "HSE06": -5.79, "HISS": -6.11, "r²SCAN": -7.23}], "agreement": {"margin": 0.05, "all methods": {"on_each_member's_sign": {"agree": 2, "disagree": 0}, "on_each_pair's_order": {"agree": 0, "disagree": 1}}, "HISS against HSE06": {"on_each_member's_sign": {"agree": 2, "disagree": 0}, "on_each_pair's_order": {"agree": 1, "disagree": 0}, "mean_difference": -0.4, "mean_absolute_difference_as_percent_of_the_mean_size": 6.9, "mean_absolute_difference_in_changes_between_members_as_percent_of_their_mean_size": 228.6}, "r²SCAN against HSE06": {"on_each_member's_sign": {"agree": 2, "disagree": 0}, "on_each_pair's_order": {"agree": 0, "disagree": 1}, "mean_difference": -1.31, "mean_absolute_difference_as_percent_of_the_mean_size": 22.5, "mean_absolute_difference_in_changes_between_members_as_percent_of_their_mean_size": 371.4}}}]}